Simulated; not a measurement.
{"formula": "Hf2RhIrAs2", "space_group": "Pm", "property": "point defect", "of": {"defect": "Rh vacancy", "site": ["Rh", "1a", 0.1869, 0, 0.5631]}, "method": {"name": "DD-RSH-CAM supercell at one k-point, with the atoms held where r²SCAN left them after a search in PBEsol, and corrected for its size", "program": "VASP 6.6.1, with our DFT code for the band gap and the permittivities, and pydefect 0.10.1 for the correction"}, "notes": ["This method can miss carriers that trap themselves on low-spin Co in its oxides, so it may miss one on Ir and Rh here, and a shallow level may in truth be deep.", "A shallow level's depth isn't the hybrid's own, since the model takes its mass and permittivity from the study in r²SCAN.", "The remaining notes are on the crystal's structure and ground state.", "The ground state's band edges weren't searched for again with spin–orbit coupling, so its gap with that may be too wide. The ground state's two gaps alone don't show whether spin–orbit coupling has inverted the bands."], "caution": "Some of these results are doubtful; see the notes after them.", "values": {"host_band_gap_eV": 0.48, "stable_charges": [1, 0], "transition_levels": [{"charges": "+1/0", "above_valence_band_eV": 0.48, "below_conduction_band_eV": 0.0, "kind": "shallow donor"}]}, "structure": {"cell": {"a": 7.436, "b": 4.293, "c": 14.236, "beta": 100.03}, "sites": [["Hf", "1a", 0, 0, 0], ["Hf", "1a", 0.2478, 0, 0.7499], ["Hf", "1a", 0.4981, 0, 0.5008], ["Hf", "1a", 0.7495, 0, 0.2484], ["Hf", "1b", 0.0023, 0.5, 0.5011], ["Hf", "1b", 0.2491, 0.5, 0.2484], ["Hf", "1b", 0.5, 0.5, 0.0011], ["Hf", "1b", 0.7522, 0.5, 0.7512], ["Rh", "1a", 0.1869, 0, 0.5631], ["Rh", "1a", 0.6876, 0, 0.0611], ["Rh", "1a", 0.9374, 0, 0.8135], ["Rh", "1b", 0.1862, 0.5, 0.0614], ["Ir", "1a", 0.4377, 0, 0.3128], ["Ir", "1b", 0.438, 0.5, 0.8132], ["Ir", "1b", 0.6882, 0.5, 0.5628], ["Ir", "1b", 0.9372, 0.5, 0.3131], ["As", "1a", 0.125, 0, 0.3754], ["As", "1a", 0.3744, 0, 0.124], ["As", "1a", 0.6254, 0, 0.8753], ["As", "1a", 0.8756, 0, 0.6258], ["As", "1b", 0.1244, 0.5, 0.8752], ["As", "1b", 0.3746, 0.5, 0.6255], ["As", "1b", 0.6249, 0.5, 0.3752], ["As", "1b", 0.8745, 0.5, 0.1241]], "relaxed_in": "r²SCAN", "starting_structure": "a calculated one from the Open Quantum Materials Database"}, "ground_state": {"method": "r²SCAN", "program": "our DFT code", "energy_above_hull_meV_per_atom": 0, "magnetic_order": "none"}, "notes_on_the_results": {"notes": ["Those differ slightly, which adds to the error of any difference between the runs, and can by itself fail a check.", "Charges from +3 to −1 were calculated, in a supercell of 96 atoms whose images lie 11.4 Å apart. There, at one mean-value k-point, away from Γ, VASP relaxed twelve defect structures with PBEsol, and then, with r²SCAN, the best at each charge that the defect held. A relaxation stops, often at its first step in the second functional, once it is predicted to gain under 4 meV more in the first or 8 meV in the second, and that gain is counted. One that runs out of steps may have up to 50 meV left. The size correction (after Kumagai and Oba) uses a static permittivity of 20, from our DFT code's perturbation theory with r²SCAN. That functional gives this crystal a direct gap of only 0.24 eV, so the permittivity is a rough one, from a coarse k-mesh that avoids the points of high symmetry. Of three sites it is on the one that is lowest at a charge of +1, by 0.04 and 0.06 eV in PBEsol. Its other charges were started only there, and on another site its levels may differ. Of the four sites that Rh has, only three were calculated.", "VASP then ran DD-RSH-CAM on two of the defect's structures and on the perfect cell, with the atoms held. Those are the states that were stable in r²SCAN or might become so, and the hybrid hasn't tested any other charge. The valence-band top is the perfect cell's highest level, moved by r²SCAN's step from its k-point to the true top, and the gap of 0.5 eV is DD-RSH-CAM's by our DFT code. These values leave out spin–orbit coupling, which narrows the ground state's gap by 0.08 eV. DD-RSH-CAM's share of exact exchange falls from 100% at short range to 6% at long range, which is the inverse of the crystal's electronic permittivity, and is half way between at 0.3 Å. Where a band edge is made of d levels whose shell isn't full, DD-RSH-CAM's gap can be far too wide: by 1 to 3 eV in the monoxides from MnO to NiO (Liu et al., 2020, J. Phys.: Condens. Matter 32, 015502). In our tests it is 0.7 eV too wide in TiO₂, whose shell is empty, and in LiCoO₂, whose cobalt has no moment, it is 6.5 eV where HSE06 gives 4.2.", "As the Fermi level rises through the gap, the defect's charge goes from +1 to 0. (+1/0) is shallow: no deeper state of its electron was found, and a hydrogen-like model with a calculated band mass of 0.12 free-electron masses binds it by under 0.01 eV. No negative state was found to be stable in the gap.", "Counting from the valence-band top, the study from r²SCAN's energies, in HSE06's gap of 0.6 eV, has (+1/0) shallow, under 0.01 eV from the conduction-band bottom by a hydrogen-like model.", "At a charge of +1, its 4 nearest Hf (at first 2.62 Å away) move about 0.2 Å inwards, and its 4 nearest As (at first 2.63 Å away) move by under 0.05 Å on average.", "In DD-RSH-CAM some of the charge is in a band at a charge of 0, so that state is left out.", "These further numbers aren't settled. A state at a charge of 0 isn't counted, since some of the charge is in a band. If it is counted, then by DD-RSH-CAM's own states, at +1 and 0, (+1/0) lies 0.42 eV inside the conduction band. The energy of so spread an electron depends on the cell. At its one k-point, the perfect crystal's lowest empty level lies 0.58 eV above the conduction-band bottom, and the electron gains up to 0.08 eV by exchange with itself.", "The remaining notes are on the crystal's structure and ground state.", "In r²SCAN, a gap as narrow as this crystal's is often half the real one, or less."], "on_the_method": {"known_error": "This sort of defect wasn't checked systematically, but donors' levels deeper than 0.1 eV were 0.4 eV from measured ones on average, and anion vacancies' 0.2 eV."}}, "run_times": {"this_property": ["Our DFT code, r²SCAN DFPT permittivity and Born charges with their ground state (24 atoms, 100 k-points, further k-points of its own for the field's response): 32 min on 16 vCPUs (Intel Xeon).", "Our DFT code, RPA@r²SCAN dielectric matrix at one q-point with its ground state (24 atoms, 2 k-points, 1,867 empty bands, 150 eV screening cutoff): 2.6 min on 16 vCPUs (Intel Xeon).", "Our DFT code, DD-RSH-CAM single point (24 atoms, 40 k-points): 13 min on 32 vCPUs (Intel Xeon).", "Our DFT code, DD-RSH-CAM's screened stand-in single point with band energies, 2 runs (24 atoms, 40 k-points): 19 min (bands at 2 k-points) and 24 min (bands at 5 k-points) on 32 vCPUs (Intel Xeon).", "Our DFT code, r²SCAN single point (24 atoms, 24 k-points): 35 s on 4 vCPUs (AMD EPYC).", "Our DFT code, HSE06 single point with band energies, 2 runs (24 atoms, 40 k-points): 13 min (bands at 5 k-points) and 13 min (bands at 2 k-points) on 32 vCPUs (AMD EPYC).", "Our DFT code, r²SCAN single point with band energies (24 atoms, 40 k-points, bands at 4 k-points): 55 s on 4 vCPUs (AMD EPYC).", "Our DFT code, r²SCAN DFPT permittivity and Born charges with their ground state (24 atoms, 18 k-points): 15 min on 16 vCPUs (AMD EPYC).", "Our DFT code, r²SCAN DFPT Γ-point phonons with their ground state (24 atoms, 18 k-points): 3.0 h on 16 vCPUs (AMD EPYC).", "pydefect, finite-size charge corrections, 12 runs: 2 to 3 s each on 4 vCPUs (AMD EPYC), summing to 31 s.", "Its runs, timed or not, include those on the perfect crystal, and the semilocal search for the defect's structures."]}}